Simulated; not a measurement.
{"formula": "Th2Ta6O19", "space_group": "P6_3/mcm", "property": "phonon spectrum", "method": {"name": "harmonic phonons by finite displacements in r²SCAN", "program": "Our DFT code for the forces and phonopy 4.13 for the interpolation, with our own scripts for the force constants and sums", "known_error": "In our tests of r²SCAN, 11 of 136 crystals with a measured structure had an imaginary mode, and in 7 crystals whose lowest mode was at 20i to 73i cm⁻¹, VASP's lay within 9 cm⁻¹ of it."}, "notes": ["The force constants are from frozen waves at 4 distinct wavevectors, on a superlattice that is at least 12 Å across.", "The LO–TO splitting is from Born charges and ε∞ found by perturbation theory in our DFT code with r²SCAN.", "The zone's boundary is listed only where a wave doubles the cell.", "The dispersion's lines are in the reciprocal axes of the conventional cell, and run from Γ up to the wave that doubles the primitive cell. A point with * is interpolated, which is least sure for the lowest branches, and can make a real mode imaginary. At ζ = 0 the longitudinal modes have their shift for that direction. Only the lowest and the highest modes are listed, and … stands for the rest.", "A negative frequency is an imaginary one.", "The vibrations are calculated without spin–orbit coupling, which can shift them with such heavy atoms.", "The remaining notes are on the crystal's structure and ground state.", "In a wide-gap oxide of Ti, V, Nb, Ta, Mo or W, the gap in r²SCAN is typically 0 to 15% below the measured edge of absorption, by our tests."], "caution": "Some of these results are doubtful; see the notes after them.", "structure": {"cell": {"a": 6.378, "c": 20.058}, "sites": [["Th", "4d", "1/3", "2/3", 0], ["Ta", "12k", 0.3479, 0, 0.1567], ["O", "6g", 0.4068, 0, 0.25], ["O", "8h", "1/3", "2/3", 0.1458], ["O", "12k", 0.2376, 0, 0.6572], ["O", "12k", 0.3787, 0, 0.0577]], "relaxed_in": "r²SCAN", "starting_structure": "a calculated one from the Materials Project"}, "values": {"has_imaginary_modes": true, "most_imaginary_frequency_cm-1": -59, "most_imaginary_at": "Γ", "highest_frequency_cm-1": 984, "optical_frequencies_at_gamma_cm-1": [-59, -40, 31, 31, 38, 38, 44, 44, 65, 67, 67, 74, 74, 86, 95, 112, 112, 113, 113, 124, 124, 125, 125, 130, 130, 141, 141, 144, 144, 152, 156, 156, 156, 160, 161, 164, 164, 166, 166, 175, 176, 178, 184, 194, 194, 197, 197, 202, 206, 207, 209, 214, 214, 216, 219, 220, 222, 225, 225, 256, 256, 262, 262, 264, 273, 273, 276, 276, 276, 276, 276, 276, 283, 283, 290, 298, 299, 299, 305, 305, 313, 313, 317, 325, 334, 340, 350, 357, 365, 366, 366, 367, 372, 372, 400, 400, 403, 403, 406, 411, 411, 413, 413, 424, 424, 433, 433, 440, 440, 442, 442, 448, 448, 470, 474, 476, 477, 478, 478, 485, 485, 502, 508, 508, 517, 517, 548, 548, 590, 596, 599, 600, 600, 601, 601, 604, 609, 609, 610, 610, 634, 634, 676, 676, 677, 677, 738, 748, 749, 851, 851, 852, 852, 901, 901, 901, 901, 925, 984], "frequencies_at_zone_boundary_cm-1": {"A": [-51, -51, 23, 23, 23, 23, 38, 38, 39, 39, 39, 39, 71, 71, 71, 71, 103, 103, 116, 116, 116, 116, 123, 123, 123, 123, 130, 130, 130, 130, 153, 153, 153, 153, 154, 154, 160, 160, 165, 165, 165, 165, 176, 176, 184, 184, 195, 195, 195, 195, 204, 204, 208, 208, 219, 219, 220, 220, 220, 220, 221, 221, 258, 258, 258, 258, 274, 274, 274, 274, 276, 276, 276, 276, 276, 276, 290, 290, 290, 290, 310, 310, 310, 310, 320, 320, 341, 341, 354, 354, 364, 364, 368, 368, 368, 368, 402, 402, 402, 402, 406, 406, 412, 412, 412, 412, 432, 432, 432, 432, 433, 433, 446, 446, 446, 446, 474, 474, 476, 476, 485, 485, 488, 488, 488, 488, 538, 538, 538, 538, 592, 592, 601, 601, 601, 601, 602, 602, 609, 609, 609, 609, 634, 634, 677, 677, 677, 677, 738, 738, 748, 748, 852, 852, 852, 852, 901, 901, 901, 901, 984, 984], "M": [-10, 8, 19, 22, 36, 38, 51, 51, 52, 62, 63, 64, 69, 71, 72, 86, 95, 104, 106, 107, 110, 111, 114, 116, 118, 122, 127, 130, 136, 142, 145, 146, 146, 154, 154, 159, 164, 169, 170, 171, 171, 175, 175, 178, 189, 190, 197, 204, 204, 206, 209, 210, 216, 217, 218, 224, 227, 227, 229, 230, 232, 237, 245, 252, 255, 255, 262, 271, 273, 274, 280, 281, 283, 285, 285, 291, 293, 296, 299, 299, 301, 304, 308, 309, 311, 312, 314, 315, 320, 327, 332, 338, 363, 368, 383, 385, 390, 391, 397, 397, 398, 400, 412, 413, 414, 424, 427, 433, 441, 449, 462, 470, 474, 477, 477, 481, 485, 496, 501, 505, 507, 512, 515, 518, 520, 524, 532, 542, 560, 560, 562, 568, 590, 595, 596, 600, 602, 604, 637, 648, 650, 657, 661, 669, 674, 677, 684, 684, 697, 699, 708, 709, 835, 835, 859, 860, 873, 878, 900, 901, 928, 934], "L": [4, 4, 26, 26, 33, 33, 51, 51, 58, 58, 62, 62, 69, 69, 84, 84, 96, 96, 107, 107, 110, 110, 114, 114, 119, 119, 132, 132, 141, 141, 144, 144, 148, 148, 156, 156, 167, 167, 171, 171, 175, 175, 175, 175, 190, 190, 202, 202, 206, 206, 206, 206, 219, 219, 221, 221, 225, 225, 231, 231, 231, 231, 254, 254, 255, 255, 267, 267, 274, 274, 275, 275, 284, 284, 290, 290, 293, 293, 301, 301, 301, 301, 309, 309, 313, 313, 316, 316, 323, 323, 334, 334, 366, 366, 387, 387, 387, 387, 397, 397, 398, 398, 412, 412, 421, 421, 429, 429, 445, 445, 470, 470, 475, 475, 483, 483, 484, 484, 502, 502, 503, 503, 517, 517, 529, 529, 536, 536, 560, 560, 565, 565, 592, 592, 599, 599, 602, 602, 642, 642, 654, 654, 665, 665, 676, 676, 684, 684, 698, 698, 708, 708, 835, 835, 859, 859, 875, 875, 900, 900, 931, 931]}, "dispersion_cm-1": {"(ζ, 0, 0)": {"ζ = 0": [-59, -40, 0, 0, 0, 31, 31, 38, 38, 44, 44, 65, 67, 67, 74, 86, 92, 95, 112, 112, 113, 113, 124, "…", 893, 901, 901, 901, 901, 925, 984], "ζ = 1/4*": [-46, -22, 16, 25, 25, 38, 39, 42, 45, 47, 60, 71, 71, 72, 86, "…", 887, 901, 901, 929, 947], "ζ = 1/2": [-10, 8, 19, 22, 36, 38, 51, 51, 52, 62, 63, 64, 69, 71, 72, "…", 878, 900, 901, 928, 934]}, "(ζ, ζ, 0)": {"ζ = 0": [-59, -40, 0, 0, 0, 31, 31, 38, 38, 44, 44, 65, 67, 67, 74, 86, 92, 95, 112, 112, 113, 113, 124, "…", 893, 901, 901, 901, 901, 925, 984], "ζ = 1/3*": [-35, -35, -26, -26, -6, -6, 27, 27, 52, 52, 59, 59, 59, 64, 82, 82, 92, 96, 97, 98, 100, 108, 108, "…", 854, 854, 854, 855, 914, 914, 917, 917], "ζ = 1/2": [-10, 8, 19, 22, 36, 38, 51, 51, 52, 62, 63, 64, 69, 71, 72, "…", 878, 900, 901, 928, 934]}, "(0, 0, ζ)": {"ζ = 0": [-59, -40, 0, 0, 0, 31, 31, 38, 38, 44, 44, 65, 67, 67, 74, 74, 86, 112, 112, 113, 113, 114, 124, 124, 125, 125, "…", 851, 851, 852, 852, 901, 901, 901, 901, 984, 984], "ζ = 1/4*": [-57, -43, 12, 12, 20, 29, 29, 38, 38, 42, 42, 55, 68, 68, 73, 73, 93, 111, 113, 113, 116, 116, 121, 121, "…", 851, 851, 852, 852, 901, 901, 901, 901, 984, 984], "ζ = 1/2": [-51, -51, 23, 23, 23, 23, 38, 38, 39, 39, 39, 39, 71, 71, 71, 71, 103, 103, 116, 116, 116, 116, 123, 123, 123, 123, 130, 130, 130, 130, 153, 153, 153, 153, 154, 154, 161, 161, 165, 165, 165, 165, 176, 176, 184, 184, "…", 737, 737, 748, 748, 852, 852, 852, 852, 901, 901, 901, 901, 984, 984]}}, "density_of_states": {"bin_width_cm-1": 50, "percent_of_modes": [4, 5, 9, 10, 9, 10, 8, 5, 5, 7, 5, 4, 4, 5, 2, 0, 1, 3, 2, 0], "percent_imaginary": 1.7}, "mean_frequency_cm-1": null, "zero_point_energy_meV_per_atom": null, "vibrational_entropy_J_per_K_mol_atoms": null, "isochoric_heat_capacity_J_per_K_mol_atoms": null}, "ground_state": {"method": "r²SCAN", "program": "our DFT code", "energy_above_hull_meV_per_atom": 33, "magnetic_order": "none"}, "notes_on_the_results": {"notes": ["There are imaginary modes at 3 of the 4 wavevectors that were calculated. The lowest calculated mode is 59i cm⁻¹ at Γ. It has 78% of its kinetic energy on Th and 20% on O, and moves the atoms mostly along c. So the crystal would distort at 0 K, unless zero-point motion prevents it. Heat can make such a structure stable, which harmonic phonons can't show.", "The optical frequencies at Γ are without the shift of the longitudinal modes, which takes none above the highest.", "The sums over the modes don't count as values, since they need every mode to be real. With every imaginary mode, which is 1.7% of all, taken as a real one of the same size, the sums over the zone give a mean frequency of 356 cm⁻¹, a zero-point energy of 66.2 meV per atom, and at 298 K an entropy of 22.0 and a heat capacity of 19.0 J/(K·mol of atoms). The lowest gap in the spectrum runs from 749 to 835 cm⁻¹."]}, "run_times": {"this_property": ["Our DFT code, r²SCAN single point (54 atoms, 24 k-points): 34 s on 4 vCPUs (AMD EPYC).", "Our DFT code, r²SCAN single point, 72 runs: from 21 s (54 atoms, 24 k-points) to 90 s (108 atoms, 12 k-points) on 16 vCPUs (AMD EPYC), summing to 66 min.", "Our DFT code, r²SCAN DFPT permittivity and Born charges with their ground state (54 atoms, 32 k-points, further k-points of its own for the field's response): 44 s on 16 vCPUs (AMD EPYC).", "phonopy, phonon spectrum and thermal properties from given force constants (54 atoms): 37 s on 4 vCPUs (Intel Xeon).", "phonopy, phonon density of states from given force constants (54 atoms): 6 s on 4 vCPUs (Intel Xeon).", "phonopy, phonon dispersion from given force constants (54 atoms): 4 s on 4 vCPUs (Intel Xeon).", "Together these used 18 vCPU-hours."]}}